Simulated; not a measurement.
{"formula": "Mg3CrAu12", "space_group": "P4/mmm", "property": "orbital make-up of the electronic states", "method": {"name": "r²SCAN, with Löwdin's projections of the states", "program": "our DFT code", "known_error": "In our tests on 61 crystals, our DFT code and VASP agreed within 0.05 eV on a centre and 1 point on a share nine times in ten, but another choice of orbitals often changes a share by 10 to 60% of itself, and typically moves a centre by 0.1 eV, or by 0.3 for an early metal's d and 0.7 for a metal's p."}, "notes": ["Our DFT code projects the states on free atoms' orbitals, made orthogonal by Löwdin's method, and our own script averages over energy, so counts and shares are approximate.", "A shell's centre is the mean energy of the middle 80% of its filled states, over all its element's atoms, and its marks are the means around their 10% and 90% points. Its count includes its share of the bonds, so a formally empty shell has one too.", "Energies are from the Fermi level, and states are counted down to −12 eV, or −17 for Cr 3d. A shell may have gaps between its marks, so its centre is a mean and needn't be a level. Weight in a distant band can pull a mark far out, and the centre too.", "Densities of states are of both spins, and are converged to about 5%, except beside narrow peaks and in dips. Those at the Fermi level are averaged over about 0.1 eV, so beside a steep edge they take in its tail.", "These states are calculated without spin–orbit coupling, which would split Au 5d.", "The remaining notes are on the crystal's structure and ground state.", "r²SCAN puts the magnetic metals Cr, Fe and Co too low in energy beside many of their compounds, so one that has been made can seem unstable, most of all where that element is among its competing phases.", "r²SCAN can give a metal moments that are too large, or that the real one lacks, and can choose the wrong order."], "caution": "Some of these results are doubtful; see the notes after them.", "values": {"filled_shells": {"Cr 3d": {"electrons_per_atom": 5.0, "centre_eV": -1.47, "lower_mark_eV": -4.8, "upper_mark_eV": -0.6}, "Au 5d": {"electrons_per_atom": 9.8, "centre_eV": -4.77, "lower_mark_eV": -6.5, "upper_mark_eV": -2.9}}, "states_at_the_fermi_level_per_eV_per_atom": 0.31, "mean_states_per_eV_per_atom_in_ranges_from_the_fermi_level": {"−1.5 to 0 eV": 0.4, "−0.3 to 0 eV": 0.34, "0 to 0.3 eV": 0.28, "0 to 1.5 eV": 0.29}, "shares_at_the_fermi_level_percent": {"Au 5d": 22, "Cr 3d": 7, "the rest": 70}, "states_at_the_fermi_level_per_eV_per_atom_of_its_element": {"Cr 3d": 0.37, "Au 5d": 0.093}}, "structure": {"cell": {"a": 4.096, "c": 16.447}, "sites": [["Mg", "1a", 0, 0, 0], ["Mg", "2g", 0, 0, 0.2514], ["Cr", "1b", 0, 0, 0.5], ["Au", "1c", 0.5, 0.5, 0], ["Au", "1d", 0.5, 0.5, 0.5], ["Au", "2h", 0.5, 0.5, 0.2505], ["Au", "4i", 0, 0.5, 0.1253], ["Au", "4i", 0, 0.5, 0.3756]], "relaxed_in": "r²SCAN", "starting_structure": "a calculated one from the Alexandria database"}, "ground_state": {"method": "r²SCAN", "program": "our DFT code", "energy_above_hull_meV_per_atom": 27, "magnetic_order": "ferromagnetic", "kind_of_order_is_decided_in_this_method": false}, "notes_on_the_results": {"notes": ["Within 1.5 eV of the Fermi level the density of states, per eV and atom and averaged over about 0.1 eV, is highest (0.72) at −0.90 eV. It stays above half of that from −1.18 to −0.28 eV. Within 1.5 eV of the Fermi level it is lowest (0.17) at −1.40 eV.", "The rest of the states lies in shells that aren't named, such as most elements' outer s, or in no orbital, as between the atoms. At the Fermi level it is so large that the named shells are a poor description. Most metals' empty p shells aren't projected on, so their neighbours' counts and shares take in part of that weight.", "The remaining notes are on the crystal's structure and ground state.", "The magnetic order is undecided, since the lowest states are too close to rank with confidence."]}, "run_times": {"this_property": ["Our DFT code, r²SCAN single point with density of states (16 atoms, 243 k-points, 1,024-point k-mesh for the density of states, spin-polarised): 2.2 min on 16 vCPUs (Intel Xeon)."]}}